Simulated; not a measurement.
{"formula": "SrB6", "space_group": "Pm-3m", "property": "plasma frequency and Fermi velocity", "method": {"name": "r²SCAN", "program": "The DFT code and BoltzTraP2 26.3.1", "known_error": "In our tests on 28 metals, its plasma frequencies missed the measured ones by 13% in the median and were mostly too high, most of all in the magnets Fe and FeSn, at 1.7 and 2.6 times the measured."}, "caution": "Some of these results are doubtful; see the notes after them.", "values": {"plasma_frequency_eV": null, "rms_fermi_velocity_1e5_m_per_s": null, "resistivity_times_mean_free_path_1e-16_ohm_m2": null}, "structure": {"cell": {"a": 4.189}, "sites": [["Sr", "1a", 0, 0, 0], ["B", "6f", 0.2035, 0.5, 0.5]], "relaxed_in": "r²SCAN", "starting_structure": "a measured one from the Crystallography Open Database"}, "measured": ["The measured band gap is 1.15 ± 0.1 eV, at 20 to 30 K, by angle-resolved photoemission, on a single crystal, taken here to be of the form with space group Pm-3m (Denlinger et al., arXiv:cond-mat/0107429, 2001).", "A measured gap includes the effects of vibrations and of spin–orbit coupling, which usually narrow it, and an optical one is lower again by the exciton's binding. Where the gap is indirect, a value that isn't said to be direct or indirect may be the lowest direct gap."], "ground_state": {"method": "r²SCAN", "program": "dft", "energy_above_hull_meV_per_atom": 0, "magnetic_order": "none"}, "notes_on_the_results": {"notes": ["A gap has been measured in this crystal, though the bands that are used here have none. So it may really be no metal, and the results hold only for the calculated state.", "BoltzTraP2 interpolated the bands from 650 irreducible k-points. The sums over the Fermi surface are at 300 K, without spin–orbit coupling. The plasma frequency is Drude's, unscreened. All electrons are taken to have one mean free path λ, which isn't calculated. Correlations that make electrons heavier are left out. The figures below failed a check, so they are only a guide, and aren't given as values.", "The plasma frequency is 0.31 eV in all directions. The root-mean-square velocity is 2.45 × 10⁵ m/s.", "The resistivity times λ is 1300 × 10⁻¹⁶ Ω m² in all directions. A product of over 999 isn't given as a value, since it is only rough, and the k-mesh's noise can make it far too low.", "With under 0.02 states per eV and atom at the Fermi level the sums are unsure, since the k-meshes may miss or misjudge such small pockets of carriers. The valence and conduction bands overlap by next to nothing, if at all, so the number of carriers depends strongly on the temperature.", "The remaining notes are on the crystal's structure and ground state.", "The ground state's bands, in r²SCAN, touch or overlap only slightly, and that functional can close a real gap."]}, "run_times": {"this_property": ["r²SCAN single point with band energies, 6 runs (7 atoms, 500 k-points): from 1 s (bands at 56 k-points) to 8 s (bands at 320 k-points) on 4 vCPUs, summing to 24 s.", "r²SCAN single point with band energies (7 atoms, 500 k-points, bands at 650 k-points): 2 s on 16 vCPUs (AMD EPYC).", "BoltzTraP2, band interpolation and Boltzmann transport, 4 runs (7 atoms, 4 bands): from 4 s (56 irreducible k-points) to 8 s (650 irreducible k-points) on 4 vCPUs, summing to 22 s.", "Together these used 3.6 vCPU-minutes."]}}